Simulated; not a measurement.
{"material": "amorphous Ti₀.₇Si₀.₃O₁.₂₂N₀.₅₂ on GaN", "family": "amorphous insulators on GaN and silicon carbide", "design": {"channel": "GaN", "host": "Ti", "guest": "Si", "share": 0.3, "nitrogen": 0.3}, "what": "one periodic stack of amorphous Ti₀.₇Si₀.₃O₁.₂₂N₀.₅₂ and GaN(0001), with two interfaces", "formula": "Ga120Ti30H18N144O59Si13", "method": "Quenched from the melt with the learned potential PET-MAD, and partly relaxed in r²SCAN with the channel's inner planes held. The barriers use this stack's line-up, HSE06 edges for the channel, and dielectric-dependent PBE0 edges for the vibrating glass. The channel is two mirrored halves, whose backs are capped with hydrogen and face each other across a gap.", "check_against_measurements": {"summary": "Barriers for holes were compared with 18 photoemission values from three groups, mostly of simple oxides on GaN. A change of insulator within one group's values was 0.63 eV off, against 1.03 eV for predicting no change, but among the metal oxides alone it was hardly better than predicting no change. Barriers for electrons failed the same check (1.6 eV off, no better than no change), and oxynitrides, the interface's own dipole and the other properties are unchecked.", "properties": {"barrier for holes": {"bar": "missed, with an error in a change of 0.63 eV, where 0.5 was allowed and predicting no change gives 1.03", "least_change_taken_as_resolved": "0.65 eV"}}, "failed": {"barrier for electrons": "an error in a change of 1.63 eV, against a bar of 0.50 and 1.60 for predicting no change"}}, "known_limit": "Against 12 measured cases on GaN and SiC, ten of this method's conduction edges were within about 0.8 eV, as often high as low. MgO's was about 3 eV too low, and that of an oxide of Al and Ti 1.5 eV too high. So a change in the barrier for electrons between insulators was no better than predicting none.", "caveats": ["By our own rule, a cell is partly crystallised if its cations' strongest Bragg peak is over half a perfect crystal's. Glassy ones have 0.15 to 0.4 of it, and some lie between.", "The hybrid's gaps of these glasses can miss those of real films by about 2 eV either way. Silica's is 9.9 eV against a measured 8.9 (Afanas'ev and Stesmans, 2000), and MgO's barriers on GaN are 2.3 eV for holes and 0.1 for electrons, against a measured 1.2 and 2.8 (Supardan and colleagues, 2019)."], "against_photoemission": "This very pair wasn't compared. In the check's TiO₂ on GaN, the insulator's conduction edge over the channel's valence edge is 0.53 eV above one group's measured value, and the barrier for holes is 0.34 eV above one group's measured value. Nitrogen moves the valence edge, and this design may miss by another amount.", "quench_ps": 14.1, "partly_crystallised": false, "strongest_bragg_peak_of_the_cations": 0.161, "barriers_ev": {"electrons": 0.477, "holes": 0.283}, "r2scan_gap_at_one_k_point_ev": 1.922, "largest_force_left_ev_angstrom": 0.118, "structure_from_learned_potential": {"lattice_angstrom": [[9.567, 5.524, 0.0], [-9.567, 5.524, 0.0], [0.0, 0.0, 45.823]], "sites_fractional": [["Ga", 0.9968, 0.4972, 0.6125], ["Ga", 0.1661, 0.8313, 0.6128], ["Ga", 0.9995, 0.0016, 0.6109], ["Ga", 0.1594, 0.3287, 0.6139], ["Ga", 0.323, 0.6596, 0.6166], ["Ga", 0.3342, 0.1665, 0.6113], ["Ga", 0.4936, 0.4955, 0.6141], ["Ga", 0.6659, 0.83, 0.6103], ["Ga", 0.4969, 0.0001, 0.6106], ["Ga", 0.6637, 0.3336, 0.6111], ["Ga", 0.8335, 0.67, 0.6102], ["Ga", 0.8252, 0.1645, 0.6103], ["N", 0.1628, 0.6633, 0.5987], ["N", 0.3306, 0.9977, 0.5977], ["N", 0.1663, 0.1675, 0.598], ["N", 0.3269, 0.4967, 0.6001], ["N", 0.494, 0.8272, 0.6004], ["N", 0.4981, 0.3349, 0.5977], ["N", 0.66, 0.6614, 0.5982], ["N", 0.8303, 0.9977, 0.5969], ["N", 0.662, 0.166, 0.5966], ["N", 0.8326, 0.5017, 0.5984], ["N", 0.0038, 0.8369, 0.5976], ["N", 0.9955, 0.3304, 0.598], ["Ga", 0.1667, 0.6662, 0.5562], ["Ga", 0.3325, 0.9996, 0.5554], ["Ga", 0.1668, 0.1673, 0.5556], ["Ga", 0.3324, 0.4998, 0.5569], ["Ga", 0.4983, 0.8316, 0.5563], ["Ga", 0.4998, 0.3342, 0.5555], ["Ga", 0.6651, 0.6651, 0.5555], ["Ga", 0.8333, 0.9998, 0.5549], ["Ga", 0.6662, 0.1667, 0.5547], ["Ga", 0.8339, 0.5, 0.5556], ["Ga", 0.0015, 0.8343, 0.5553], ["Ga", 0.0002, 0.3333, 0.5556], ["N", 0.0, 0.5, 0.5417], ["N", 0.1667, 0.8333, 0.5417], ["N", 0.0, 0.0, 0.5417], ["N", 0.1667, 0.3333, 0.5417], ["N", 0.3333, 0.6667, 0.5417], ["N", 0.3333, 0.1667, 0.5417], ["N", 0.5, 0.5, 0.5417], ["N", 0.6667, 0.8333, 0.5417], ["N", 0.5, 0.0, 0.5417], ["N", 0.6667, 0.3333, 0.5417], ["N", 0.8333, 0.6667, 0.5417], ["N", 0.8333, 0.1667, 0.5417], ["Ga", 0.0, 0.5, 0.4989], ["Ga", 0.1667, 0.8333, 0.4989], ["Ga", 0.0, 0.0, 0.4989], ["Ga", 0.1667, 0.3333, 0.4989], ["Ga", 0.3333, 0.6667, 0.4989], ["Ga", 0.3333, 0.1667, 0.4989], ["Ga", 0.5, 0.5, 0.4989], ["Ga", 0.6667, 0.8333, 0.4989], ["Ga", 0.5, 0.0, 0.4989], ["Ga", 0.6667, 0.3333, 0.4989], ["Ga", 0.8333, 0.6667, 0.4989], ["Ga", 0.8333, 0.1667, 0.4989], ["N", 0.1667, 0.6667, 0.485], ["N", 0.3333, 1.0, 0.485], ["N", 0.1667, 0.1667, 0.485], ["N", 0.3333, 0.5, 0.485], ["N", 0.5, 0.8333, 0.485], ["N", 0.5, 0.3333, 0.485], ["N", 0.6667, 0.6667, 0.485], ["N", 0.8333, 1.0, 0.485], ["N", 0.6667, 0.1667, 0.485], ["N", 0.8333, 0.5, 0.485], ["N", 0.0, 0.8333, 0.485], ["N", 1.0, 0.3333, 0.485], ["Ga", 0.1667, 0.6667, 0.4423], ["Ga", 0.3333, 1.0, 0.4423], ["Ga", 0.1667, 0.1667, 0.4423], ["Ga", 0.3333, 0.5, 0.4423], ["Ga", 0.5, 0.8333, 0.4423], ["Ga", 0.5, 0.3333, 0.4423], ["Ga", 0.6667, 0.6667, 0.4423], ["Ga", 0.8333, 1.0, 0.4423], ["Ga", 0.6667, 0.1667, 0.4423], ["Ga", 0.8333, 0.5, 0.4423], ["Ga", 0.0, 0.8333, 0.4423], ["Ga", 1.0, 0.3333, 0.4423], ["N", 0.0, 0.5, 0.4283], ["N", 0.1667, 0.8333, 0.4283], ["N", 0.0, 0.0, 0.4283], ["N", 0.1667, 0.3333, 0.4283], ["N", 0.3333, 0.6667, 0.4283], ["N", 0.3333, 0.1667, 0.4283], ["N", 0.5, 0.5, 0.4283], ["N", 0.6667, 0.8333, 0.4283], ["N", 0.5, 0.0, 0.4283], ["N", 0.6667, 0.3333, 0.4283], ["N", 0.8333, 0.6667, 0.4283], ["N", 0.8333, 0.1667, 0.4283], ["Ga", 0.0, 0.5, 0.3856], ["Ga", 0.1667, 0.8333, 0.3856], ["Ga", 0.0, 0.0, 0.3856], ["Ga", 0.1667, 0.3333, 0.3856], ["Ga", 0.3333, 0.6667, 0.3856], ["Ga", 0.3333, 0.1667, 0.3856], ["Ga", 0.5, 0.5, 0.3856], ["Ga", 0.6667, 0.8333, 0.3856], ["Ga", 0.5, 0.0, 0.3856], ["Ga", 0.6667, 0.3333, 0.3856], ["Ga", 0.8333, 0.6667, 0.3856], ["Ga", 0.8333, 0.1667, 0.3856], ["N", 0.1667, 0.6667, 0.3716], ["N", 0.3333, 1.0, 0.3716], ["N", 0.1667, 0.1667, 0.3716], ["N", 0.3333, 0.5, 0.3716], ["N", 0.5, 0.8333, 0.3716], ["N", 0.5, 0.3333, 0.3716], ["N", 0.6667, 0.6667, 0.3716], ["N", 0.8333, 1.0, 0.3716], ["N", 0.6667, 0.1667, 0.3716], ["N", 0.8333, 0.5, 0.3716], ["N", 0.0, 0.8333, 0.3716], ["N", 1.0, 0.3333, 0.3716], ["H", 0.3333, 1.0, 0.3494], ["H", 0.1667, 0.1667, 0.3494], ["H", 0.3333, 0.5, 0.3494], ["H", 0.5, 0.8333, 0.3494], ["H", 0.6667, 0.6667, 0.3494], ["H", 0.6667, 0.1667, 0.3494], ["H", 0.8333, 0.5, 0.3494], ["H", 0.0, 0.8333, 0.3494], ["H", 1.0, 0.3333, 0.3494], ["Ga", 0.9956, 0.5036, 0.9993], ["Ga", 0.1649, 0.8338, 0.9995], ["Ga", 0.0043, 0.0042, 0.9999], ["Ga", 0.1666, 0.3335, 0.9982], ["Ga", 0.3232, 0.6616, 0.998], ["Ga", 0.3352, 0.1708, 0.9995], ["Ga", 0.4959, 0.5066, 0.9995], ["Ga", 0.6639, 0.8333, 0.0053], ["Ga", 0.4959, 0.9956, 0.0015], ["Ga", 0.6641, 0.3324, 0.0017], ["Ga", 0.8287, 0.666, 0.9998], ["Ga", 0.8293, 0.1652, 0.9998], ["N", 0.1619, 0.6666, 0.0149], ["N", 0.3323, 0.0024, 0.0133], ["N", 0.169, 0.1695, 0.0149], ["N", 0.328, 0.4997, 0.0145], ["N", 0.4923, 0.8269, 0.0146], ["N", 0.4999, 0.339, 0.013], ["N", 0.6663, 0.6675, 0.0154], ["N", 0.8349, 0.0027, 0.0141], ["N", 0.6637, 0.165, 0.0146], ["N", 0.8288, 0.5006, 0.014], ["N", 0.996, 0.8323, 0.0129], ["N", 0.9961, 0.3337, 0.0116], ["Ga", 0.1667, 0.6667, 0.0565], ["Ga", 0.3326, 0.0004, 0.0564], ["Ga", 0.1674, 0.1678, 0.0567], ["Ga", 0.3324, 0.5001, 0.0563], ["Ga", 0.4971, 0.8312, 0.0571], ["Ga", 0.4993, 0.3342, 0.0563], ["Ga", 0.6666, 0.6655, 0.0575], ["Ga", 0.8351, 0.0015, 0.057], ["Ga", 0.6667, 0.1663, 0.057], ["Ga", 0.8335, 0.5005, 0.0567], ["Ga", 0.9995, 0.833, 0.0561], ["Ga", 0.0006, 0.3341, 0.0556], ["N", 0.0, 0.5, 0.0706], ["N", 0.1667, 0.8333, 0.0706], ["N", 0.0, 0.0, 0.0706], ["N", 0.1667, 0.3333, 0.0706], ["N", 0.3333, 0.6667, 0.0706], ["N", 0.3333, 0.1667, 0.0706], ["N", 0.5, 0.5, 0.0706], ["N", 0.6667, 0.8333, 0.0706], ["N", 0.5, 0.0, 0.0706], ["N", 0.6667, 0.3333, 0.0706], ["N", 0.8333, 0.6667, 0.0706], ["N", 0.8333, 0.1667, 0.0706], ["Ga", 0.0, 0.5, 0.1134], ["Ga", 0.1667, 0.8333, 0.1134], ["Ga", 0.0, 0.0, 0.1134], ["Ga", 0.1667, 0.3333, 0.1134], ["Ga", 0.3333, 0.6667, 0.1134], ["Ga", 0.3333, 0.1667, 0.1134], ["Ga", 0.5, 0.5, 0.1134], ["Ga", 0.6667, 0.8333, 0.1134], ["Ga", 0.5, 0.0, 0.1134], ["Ga", 0.6667, 0.3333, 0.1134], ["Ga", 0.8333, 0.6667, 0.1134], ["Ga", 0.8333, 0.1667, 0.1134], ["N", 0.1667, 0.6667, 0.1273], ["N", 0.3333, 1.0, 0.1273], ["N", 0.1667, 0.1667, 0.1273], ["N", 0.3333, 0.5, 0.1273], ["N", 0.5, 0.8333, 0.1273], ["N", 0.5, 0.3333, 0.1273], ["N", 0.6667, 0.6667, 0.1273], ["N", 0.8333, 1.0, 0.1273], ["N", 0.6667, 0.1667, 0.1273], ["N", 0.8333, 0.5, 0.1273], ["N", 0.0, 0.8333, 0.1273], ["N", 1.0, 0.3333, 0.1273], ["Ga", 0.1667, 0.6667, 0.17], ["Ga", 0.3333, 1.0, 0.17], ["Ga", 0.1667, 0.1667, 0.17], ["Ga", 0.3333, 0.5, 0.17], ["Ga", 0.5, 0.8333, 0.17], ["Ga", 0.5, 0.3333, 0.17], ["Ga", 0.6667, 0.6667, 0.17], ["Ga", 0.8333, 1.0, 0.17], ["Ga", 0.6667, 0.1667, 0.17], ["Ga", 0.8333, 0.5, 0.17], ["Ga", 0.0, 0.8333, 0.17], ["Ga", 1.0, 0.3333, 0.17], ["N", 0.0, 0.5, 0.184], ["N", 0.1667, 0.8333, 0.184], ["N", 0.0, 0.0, 0.184], ["N", 0.1667, 0.3333, 0.184], ["N", 0.3333, 0.6667, 0.184], ["N", 0.3333, 0.1667, 0.184], ["N", 0.5, 0.5, 0.184], ["N", 0.6667, 0.8333, 0.184], ["N", 0.5, 0.0, 0.184], ["N", 0.6667, 0.3333, 0.184], ["N", 0.8333, 0.6667, 0.184], ["N", 0.8333, 0.1667, 0.184], ["Ga", 0.0, 0.5, 0.2267], ["Ga", 0.1667, 0.8333, 0.2267], ["Ga", 0.0, 0.0, 0.2267], ["Ga", 0.1667, 0.3333, 0.2267], ["Ga", 0.3333, 0.6667, 0.2267], ["Ga", 0.3333, 0.1667, 0.2267], ["Ga", 0.5, 0.5, 0.2267], ["Ga", 0.6667, 0.8333, 0.2267], ["Ga", 0.5, 0.0, 0.2267], ["Ga", 0.6667, 0.3333, 0.2267], ["Ga", 0.8333, 0.6667, 0.2267], ["Ga", 0.8333, 0.1667, 0.2267], ["N", 0.1667, 0.6667, 0.2407], ["N", 0.3333, 1.0, 0.2407], ["N", 0.1667, 0.1667, 0.2407], ["N", 0.3333, 0.5, 0.2407], ["N", 0.5, 0.8333, 0.2407], ["N", 0.5, 0.3333, 0.2407], ["N", 0.6667, 0.6667, 0.2407], ["N", 0.8333, 1.0, 0.2407], ["N", 0.6667, 0.1667, 0.2407], ["N", 0.8333, 0.5, 0.2407], ["N", 0.0, 0.8333, 0.2407], ["N", 1.0, 0.3333, 0.2407], ["H", 0.3333, 1.0, 0.2629], ["H", 0.1667, 0.1667, 0.2629], ["H", 0.3333, 0.5, 0.2629], ["H", 0.5, 0.8333, 0.2629], ["H", 0.6667, 0.6667, 0.2629], ["H", 0.6667, 0.1667, 0.2629], ["H", 0.8333, 0.5, 0.2629], ["H", 0.0, 0.8333, 0.2629], ["H", 1.0, 0.3333, 0.2629], ["N", 0.8555, 0.8324, 0.7006], ["O", 0.1093, 0.8158, 0.7097], ["N", 0.5829, 0.423, 0.9169], ["O", 0.2197, 0.607, 0.8615], ["N", 0.6584, 0.4101, 0.7682], ["Ti", 0.088, 0.5603, 0.7551], ["O", 0.9819, 0.5432, 0.9598], ["Ti", 0.5345, 0.4713, 0.8787], ["O", 0.1513, 0.5967, 0.709], ["O", 0.5157, 0.3686, 0.7011], ["O", 0.8074, 0.1785, 0.7493], ["N", 0.2105, 0.1599, 0.9109], ["Si", 0.6558, 0.6892, 0.9468], ["Ti", 0.7589, 0.9082, 0.8891], ["N", 0.3629, 0.9849, 0.7], ["O", 0.0204, 0.718, 0.8574], ["O", 0.6876, 0.7464, 0.9139], ["Ti", 0.1261, 0.8532, 0.7955], ["O", 0.8446, 0.82, 0.8635], ["O", 0.8466, 0.592, 0.8], ["O", 0.9828, 0.4667, 0.6532], ["O", 0.6422, 0.0528, 0.8022], ["Ti", 0.6517, 0.9861, 0.6686], ["O", 0.9321, 0.0466, 0.9021], ["O", 0.5819, 0.8002, 0.8664], ["O", 0.8024, 0.3533, 0.9124], ["O", 0.8317, 0.552, 0.6917], ["N", 0.5013, 0.5668, 0.9605], ["O", 0.3553, 0.8871, 0.8843], ["O", 0.7756, 0.6503, 0.9588], ["Ti", 0.5097, 0.0067, 0.7236], ["Ti", 0.7073, 0.4193, 0.8178], ["Ti", 0.7275, 0.8295, 0.7294], ["N", 0.3401, 0.1633, 0.6526], ["Si", 0.8017, 0.5683, 0.766], ["O", 0.9307, 0.5808, 0.7452], ["N", 0.6588, 0.3166, 0.6518], ["Si", 0.806, 0.1716, 0.7136], ["Ti", 0.7376, 0.1404, 0.8364], ["O", 0.1101, 0.2572, 0.7499], ["Ti", 0.1795, 0.7296, 0.877], ["O", 0.7989, 0.3298, 0.8303], ["Si", 0.4706, 0.4828, 0.6887], ["O", 0.1196, 0.3052, 0.8768], ["Ti", 0.5611, 0.7055, 0.8351], ["N", 0.6816, 0.9792, 0.7088], ["Si", 0.9591, 0.1538, 0.6656], ["O", 0.4307, 0.514, 0.8459], ["O", 0.0443, 0.0338, 0.9611], ["Ti", 0.1544, 0.4822, 0.6778], ["Ti", 0.2416, 0.006, 0.727], ["O", 0.9103, 0.343, 0.7042], ["Ti", 0.8214, 0.3946, 0.6771], ["O", 0.3782, 0.3496, 0.7522], ["Ti", 0.4852, 0.0846, 0.7901], ["Ti", 0.2433, 0.7834, 0.6856], ["O", 0.1449, 0.9367, 0.7617], ["Ti", 0.2744, 0.477, 0.8703], ["O", 0.5934, 0.0856, 0.8614], ["O", 0.5115, 0.1284, 0.9122], ["N", 0.4603, 0.7483, 0.8084], ["O", 0.3332, 0.1809, 0.9583], ["Si", 0.8583, 0.6768, 0.8662], ["O", 0.5206, 0.9774, 0.9623], ["O", 0.8071, 0.0409, 0.8553], ["O", 0.4176, 0.7962, 0.7062], ["Ti", 0.9132, 0.7054, 0.7138], ["Si", 0.8467, 0.8485, 0.6646], ["N", 0.123, 0.2915, 0.6562], ["Si", 0.14, 0.6646, 0.9479], ["O", 0.7963, 0.944, 0.7598], ["O", 0.1709, 0.8146, 0.9603], ["N", 0.7022, 0.5384, 0.8512], ["N", 0.1358, 0.6921, 0.785], ["O", 0.475, 0.9135, 0.7633], ["Ti", 0.4152, 0.234, 0.9132], ["N", 0.4371, 0.1171, 0.7504], ["O", 0.7212, 0.8314, 0.8125], ["Ti", 0.6942, 0.2128, 0.9337], ["O", 0.8479, 0.7229, 0.6481], ["Ti", 0.1934, 0.1565, 0.6701], ["O", 0.558, 0.6366, 0.7046], ["N", 0.2189, 0.1519, 0.7111], ["N", 0.1926, 0.3238, 0.9576], ["O", 0.478, 0.4915, 0.6541], ["O", 0.9981, 0.8955, 0.8103], ["Ti", 0.335, 0.7648, 0.7855], ["Si", 0.0863, 0.1486, 0.8866], ["Ti", 0.9291, 0.9847, 0.8308], ["O", 0.8504, 0.6279, 0.9007], ["O", 0.5579, 0.7395, 0.7523], ["N", 0.2673, 0.627, 0.9578], ["O", 0.512, 0.0124, 0.6516], ["Si", 0.6487, 0.9673, 0.9482], ["O", 0.9291, 0.1324, 0.807], ["Si", 0.2462, 0.3007, 0.7299], ["O", 0.6787, 0.3231, 0.9609], ["Ti", 0.769, 0.4988, 0.9286], ["O", 0.2871, 0.6158, 0.7574], ["N", 0.6465, 0.1825, 0.7025], ["Ti", 0.9597, 0.2214, 0.7718], ["Ti", 0.6327, 0.8795, 0.7844], ["O", 0.6792, 0.8457, 0.9623], ["O", 0.3207, 0.9372, 0.8055], ["N", 0.9865, 0.0137, 0.6541], ["Ti", 0.5187, 0.3156, 0.7421], ["O", 0.1848, 0.8207, 0.6525], ["N", 0.3029, 0.4422, 0.7049], ["Ti", 0.4061, 0.6467, 0.7247], ["O", 0.699, 0.85, 0.6528], ["O", 0.9389, 0.143, 0.7008], ["Si", 0.1797, 0.1677, 0.9474], ["O", 0.124, 0.6626, 0.9124], ["Ti", 0.3251, 0.5031, 0.9416], ["Si", 0.5149, 0.0035, 0.8912], ["O", 0.7905, 0.69, 0.7472], ["N", 0.3816, 0.5024, 0.902], ["O", 0.0779, 0.0759, 0.8549], ["N", 0.2757, 0.6292, 0.6574], ["N", 0.6395, 0.986, 0.9117], ["O", 0.7839, 0.1253, 0.9582], ["N", 0.8111, 0.1412, 0.6518], ["Ti", 0.5149, 0.1832, 0.6732], ["O", 0.5379, 0.2368, 0.8114], ["O", 0.4296, 0.286, 0.8746], ["O", 0.0112, 0.4047, 0.7765]]}, "structure_after_r2scan": {"lattice_angstrom": [[9.567, 5.524, 0.0], [-9.567, 5.524, 0.0], [0.0, 0.0, 45.823]], "sites_fractional": [["Ga", 0.0012, 0.498, 0.6124], ["Ga", 0.1701, 0.8321, 0.6132], ["Ga", 0.0042, 0.0027, 0.611], ["Ga", 0.1642, 0.3303, 0.6138], ["Ga", 0.3281, 0.6617, 0.6162], ["Ga", 0.3387, 0.1676, 0.6116], ["Ga", 0.4986, 0.4977, 0.614], ["Ga", 0.671, 0.8315, 0.6108], ["Ga", 0.5016, 0.0015, 0.6106], ["Ga", 0.6681, 0.3349, 0.6116], ["Ga", 0.8377, 0.6716, 0.6102], ["Ga", 0.8298, 0.1652, 0.6107], ["N", 0.1668, 0.6647, 0.5987], ["N", 0.3346, 0.9984, 0.5979], ["N", 0.1708, 0.1686, 0.5981], ["N", 0.3316, 0.4981, 0.6], ["N", 0.4995, 0.8293, 0.6004], ["N", 0.5026, 0.3363, 0.5979], ["N", 0.6642, 0.6631, 0.5982], ["N", 0.8347, 0.9986, 0.597], ["N", 0.6665, 0.1674, 0.5967], ["N", 0.8368, 0.503, 0.5986], ["N", 0.0083, 0.8383, 0.5976], ["N", 0.9996, 0.3314, 0.598], ["Ga", 0.167, 0.6665, 0.5562], ["Ga", 0.3329, 0.9996, 0.5556], ["Ga", 0.1674, 0.1676, 0.5557], ["Ga", 0.3329, 0.4998, 0.5569], ["Ga", 0.499, 0.8318, 0.5564], ["Ga", 0.5004, 0.3342, 0.5557], ["Ga", 0.6655, 0.6654, 0.5556], ["Ga", 0.8338, 0.0, 0.555], ["Ga", 0.6668, 0.167, 0.5549], ["Ga", 0.8342, 0.5002, 0.5558], ["Ga", 0.0022, 0.8347, 0.5554], ["Ga", 0.0006, 0.3333, 0.5557], ["N", 0.0, 0.5, 0.5417], ["N", 0.1667, 0.8333, 0.5417], ["N", 0.0, 0.0, 0.5417], ["N", 0.1667, 0.3333, 0.5417], ["N", 0.3333, 0.6667, 0.5417], ["N", 0.3333, 0.1667, 0.5417], ["N", 0.5, 0.5, 0.5417], ["N", 0.6667, 0.8333, 0.5417], ["N", 0.5, 0.0, 0.5417], ["N", 0.6667, 0.3333, 0.5417], ["N", 0.8333, 0.6667, 0.5417], ["N", 0.8333, 0.1667, 0.5417], ["Ga", 0.0, 0.5, 0.4989], ["Ga", 0.1667, 0.8333, 0.4989], ["Ga", 0.0, 0.0, 0.4989], ["Ga", 0.1667, 0.3333, 0.4989], ["Ga", 0.3333, 0.6667, 0.4989], ["Ga", 0.3333, 0.1667, 0.4989], ["Ga", 0.5, 0.5, 0.4989], ["Ga", 0.6667, 0.8333, 0.4989], ["Ga", 0.5, 0.0, 0.4989], ["Ga", 0.6667, 0.3333, 0.4989], ["Ga", 0.8333, 0.6667, 0.4989], ["Ga", 0.8333, 0.1667, 0.4989], ["N", 0.1667, 0.6667, 0.485], ["N", 0.3333, 1.0, 0.485], ["N", 0.1667, 0.1667, 0.485], ["N", 0.3333, 0.5, 0.485], ["N", 0.5, 0.8333, 0.485], ["N", 0.5, 0.3333, 0.485], ["N", 0.6667, 0.6667, 0.485], ["N", 0.8333, 1.0, 0.485], ["N", 0.6667, 0.1667, 0.485], ["N", 0.8333, 0.5, 0.485], ["N", 0.0, 0.8333, 0.485], ["N", 1.0, 0.3333, 0.485], ["Ga", 0.1667, 0.6667, 0.4423], ["Ga", 0.3333, 1.0, 0.4423], ["Ga", 0.1667, 0.1667, 0.4423], ["Ga", 0.3333, 0.5, 0.4423], ["Ga", 0.5, 0.8333, 0.4423], ["Ga", 0.5, 0.3333, 0.4423], ["Ga", 0.6667, 0.6667, 0.4423], ["Ga", 0.8333, 1.0, 0.4423], ["Ga", 0.6667, 0.1667, 0.4423], ["Ga", 0.8333, 0.5, 0.4423], ["Ga", 0.0, 0.8333, 0.4423], ["Ga", 1.0, 0.3333, 0.4423], ["N", 0.0, 0.5, 0.4283], ["N", 0.1667, 0.8333, 0.4283], ["N", 0.0, 0.0, 0.4283], ["N", 0.1667, 0.3333, 0.4283], ["N", 0.3333, 0.6667, 0.4283], ["N", 0.3333, 0.1667, 0.4283], ["N", 0.5, 0.5, 0.4283], ["N", 0.6667, 0.8333, 0.4283], ["N", 0.5, 0.0, 0.4283], ["N", 0.6667, 0.3333, 0.4283], ["N", 0.8333, 0.6667, 0.4283], ["N", 0.8333, 0.1667, 0.4283], ["Ga", 0.0, 0.5, 0.3856], ["Ga", 0.1667, 0.8333, 0.3856], ["Ga", 0.0, 0.0, 0.3856], ["Ga", 0.1667, 0.3333, 0.3856], ["Ga", 0.3333, 0.6667, 0.3856], ["Ga", 0.3333, 0.1667, 0.3856], ["Ga", 0.5, 0.5, 0.3856], ["Ga", 0.6667, 0.8333, 0.3856], ["Ga", 0.5, 0.0, 0.3856], ["Ga", 0.6667, 0.3333, 0.3856], ["Ga", 0.8333, 0.6667, 0.3856], ["Ga", 0.8333, 0.1667, 0.3856], ["N", 0.1667, 0.6667, 0.3716], ["N", 0.3333, 1.0, 0.3716], ["N", 0.1667, 0.1667, 0.3716], ["N", 0.3333, 0.5, 0.3716], ["N", 0.5, 0.8333, 0.3716], ["N", 0.5, 0.3333, 0.3716], ["N", 0.6667, 0.6667, 0.3716], ["N", 0.8333, 1.0, 0.3716], ["N", 0.6667, 0.1667, 0.3716], ["N", 0.8333, 0.5, 0.3716], ["N", 0.0, 0.8333, 0.3716], ["N", 1.0, 0.3333, 0.3716], ["H", 0.3333, 1.0, 0.3494], ["H", 0.1667, 0.1667, 0.3494], ["H", 0.3333, 0.5, 0.3494], ["H", 0.5, 0.8333, 0.3494], ["H", 0.6667, 0.6667, 0.3494], ["H", 0.6667, 0.1667, 0.3494], ["H", 0.8333, 0.5, 0.3494], ["H", 0.0, 0.8333, 0.3494], ["H", 1.0, 0.3333, 0.3494], ["Ga", 0.9964, 0.5038, 0.9995], ["Ga", 0.1659, 0.8333, 0.9992], ["Ga", 0.0056, 0.0043, 0.9997], ["Ga", 0.1684, 0.3332, 0.9982], ["Ga", 0.3236, 0.6608, 0.9983], ["Ga", 0.3362, 0.1703, 0.9995], ["Ga", 0.4975, 0.5068, 0.9995], ["Ga", 0.665, 0.8331, 0.0053], ["Ga", 0.497, 0.9948, 0.0014], ["Ga", 0.6652, 0.332, 0.0014], ["Ga", 0.8297, 0.666, 1.0], ["Ga", 0.8303, 0.1651, 0.9999], ["N", 0.1625, 0.6666, 0.015], ["N", 0.3334, 0.0018, 0.0132], ["N", 0.1703, 0.1689, 0.0149], ["N", 0.3296, 0.4995, 0.0146], ["N", 0.4936, 0.8264, 0.0148], ["N", 0.5011, 0.3385, 0.0129], ["N", 0.6676, 0.668, 0.0155], ["N", 0.8362, 0.0027, 0.0141], ["N", 0.6646, 0.1648, 0.0146], ["N", 0.8295, 0.5005, 0.0141], ["N", 0.9975, 0.8325, 0.0128], ["N", 0.9975, 0.3339, 0.0116], ["Ga", 0.1666, 0.6667, 0.0566], ["Ga", 0.3327, 0.0003, 0.0562], ["Ga", 0.1677, 0.1678, 0.0566], ["Ga", 0.3325, 0.5001, 0.0563], ["Ga", 0.4973, 0.8312, 0.0571], ["Ga", 0.4996, 0.3342, 0.0562], ["Ga", 0.6667, 0.6656, 0.0575], ["Ga", 0.8353, 0.0015, 0.0569], ["Ga", 0.6666, 0.1664, 0.057], ["Ga", 0.8335, 0.5006, 0.0567], ["Ga", 0.9999, 0.8332, 0.056], ["Ga", 0.0007, 0.3341, 0.0556], ["N", 0.0, 0.5, 0.0706], ["N", 0.1667, 0.8333, 0.0706], ["N", 0.0, 0.0, 0.0706], ["N", 0.1667, 0.3333, 0.0706], ["N", 0.3333, 0.6667, 0.0706], ["N", 0.3333, 0.1667, 0.0706], ["N", 0.5, 0.5, 0.0706], ["N", 0.6667, 0.8333, 0.0706], ["N", 0.5, 0.0, 0.0706], ["N", 0.6667, 0.3333, 0.0706], ["N", 0.8333, 0.6667, 0.0706], ["N", 0.8333, 0.1667, 0.0706], ["Ga", 0.0, 0.5, 0.1134], ["Ga", 0.1667, 0.8333, 0.1134], ["Ga", 0.0, 0.0, 0.1134], ["Ga", 0.1667, 0.3333, 0.1134], ["Ga", 0.3333, 0.6667, 0.1134], ["Ga", 0.3333, 0.1667, 0.1134], ["Ga", 0.5, 0.5, 0.1134], ["Ga", 0.6667, 0.8333, 0.1134], ["Ga", 0.5, 0.0, 0.1134], ["Ga", 0.6667, 0.3333, 0.1134], ["Ga", 0.8333, 0.6667, 0.1134], ["Ga", 0.8333, 0.1667, 0.1134], ["N", 0.1667, 0.6667, 0.1273], ["N", 0.3333, 1.0, 0.1273], ["N", 0.1667, 0.1667, 0.1273], ["N", 0.3333, 0.5, 0.1273], ["N", 0.5, 0.8333, 0.1273], ["N", 0.5, 0.3333, 0.1273], ["N", 0.6667, 0.6667, 0.1273], ["N", 0.8333, 1.0, 0.1273], ["N", 0.6667, 0.1667, 0.1273], ["N", 0.8333, 0.5, 0.1273], ["N", 0.0, 0.8333, 0.1273], ["N", 1.0, 0.3333, 0.1273], ["Ga", 0.1667, 0.6667, 0.17], ["Ga", 0.3333, 1.0, 0.17], ["Ga", 0.1667, 0.1667, 0.17], ["Ga", 0.3333, 0.5, 0.17], ["Ga", 0.5, 0.8333, 0.17], ["Ga", 0.5, 0.3333, 0.17], ["Ga", 0.6667, 0.6667, 0.17], ["Ga", 0.8333, 1.0, 0.17], ["Ga", 0.6667, 0.1667, 0.17], ["Ga", 0.8333, 0.5, 0.17], ["Ga", 0.0, 0.8333, 0.17], ["Ga", 1.0, 0.3333, 0.17], ["N", 0.0, 0.5, 0.184], ["N", 0.1667, 0.8333, 0.184], ["N", 0.0, 0.0, 0.184], ["N", 0.1667, 0.3333, 0.184], ["N", 0.3333, 0.6667, 0.184], ["N", 0.3333, 0.1667, 0.184], ["N", 0.5, 0.5, 0.184], ["N", 0.6667, 0.8333, 0.184], ["N", 0.5, 0.0, 0.184], ["N", 0.6667, 0.3333, 0.184], ["N", 0.8333, 0.6667, 0.184], ["N", 0.8333, 0.1667, 0.184], ["Ga", 0.0, 0.5, 0.2267], ["Ga", 0.1667, 0.8333, 0.2267], ["Ga", 0.0, 0.0, 0.2267], ["Ga", 0.1667, 0.3333, 0.2267], ["Ga", 0.3333, 0.6667, 0.2267], ["Ga", 0.3333, 0.1667, 0.2267], ["Ga", 0.5, 0.5, 0.2267], ["Ga", 0.6667, 0.8333, 0.2267], ["Ga", 0.5, 0.0, 0.2267], ["Ga", 0.6667, 0.3333, 0.2267], ["Ga", 0.8333, 0.6667, 0.2267], ["Ga", 0.8333, 0.1667, 0.2267], ["N", 0.1667, 0.6667, 0.2407], ["N", 0.3333, 1.0, 0.2407], ["N", 0.1667, 0.1667, 0.2407], ["N", 0.3333, 0.5, 0.2407], ["N", 0.5, 0.8333, 0.2407], ["N", 0.5, 0.3333, 0.2407], ["N", 0.6667, 0.6667, 0.2407], ["N", 0.8333, 1.0, 0.2407], ["N", 0.6667, 0.1667, 0.2407], ["N", 0.8333, 0.5, 0.2407], ["N", 0.0, 0.8333, 0.2407], ["N", 1.0, 0.3333, 0.2407], ["H", 0.3333, 1.0, 0.2629], ["H", 0.1667, 0.1667, 0.2629], ["H", 0.3333, 0.5, 0.2629], ["H", 0.5, 0.8333, 0.2629], ["H", 0.6667, 0.6667, 0.2629], ["H", 0.6667, 0.1667, 0.2629], ["H", 0.8333, 0.5, 0.2629], ["H", 0.0, 0.8333, 0.2629], ["H", 1.0, 0.3333, 0.2629], ["N", 0.8675, 0.8333, 0.7006], ["O", 0.1231, 0.8224, 0.7115], ["N", 0.5875, 0.4238, 0.9175], ["O", 0.229, 0.607, 0.8611], ["N", 0.6684, 0.41, 0.7678], ["Ti", 0.0997, 0.5657, 0.7548], ["O", 0.9835, 0.5423, 0.96], ["Ti", 0.544, 0.4695, 0.8784], ["O", 0.1612, 0.602, 0.7082], ["O", 0.5301, 0.3761, 0.7015], ["O", 0.8252, 0.1817, 0.75], ["N", 0.2147, 0.1605, 0.9108], ["Si", 0.6587, 0.6898, 0.9467], ["Ti", 0.7655, 0.9064, 0.8883], ["N", 0.3732, 0.9904, 0.6999], ["O", 0.0275, 0.7163, 0.859], ["O", 0.6911, 0.7483, 0.914], ["Ti", 0.1447, 0.868, 0.7948], ["O", 0.8471, 0.8159, 0.864], ["O", 0.8571, 0.5893, 0.8], ["O", 0.9941, 0.4681, 0.6529], ["O", 0.6609, 0.06, 0.8024], ["Ti", 0.6603, 0.9888, 0.6694], ["O", 0.9368, 0.0477, 0.9014], ["O", 0.5904, 0.8088, 0.8662], ["O", 0.809, 0.3554, 0.9125], ["O", 0.8503, 0.558, 0.6906], ["N", 0.5045, 0.568, 0.9606], ["O", 0.3584, 0.8834, 0.8858], ["O", 0.7778, 0.6506, 0.9591], ["Ti", 0.5197, 0.0112, 0.7235], ["Ti", 0.7231, 0.422, 0.8188], ["Ti", 0.7371, 0.8254, 0.7292], ["N", 0.3495, 0.1661, 0.6529], ["Si", 0.8119, 0.5676, 0.766], ["O", 0.9377, 0.5773, 0.7447], ["N", 0.6698, 0.3184, 0.6522], ["Si", 0.8203, 0.1735, 0.7143], ["Ti", 0.739, 0.1426, 0.8382], ["O", 0.1235, 0.2765, 0.7481], ["Ti", 0.185, 0.7253, 0.8776], ["O", 0.8148, 0.3329, 0.8319], ["Si", 0.4857, 0.4898, 0.6887], ["O", 0.1271, 0.3035, 0.8757], ["Ti", 0.5686, 0.7115, 0.8348], ["N", 0.6946, 0.9816, 0.7092], ["Si", 0.9696, 0.1577, 0.6656], ["O", 0.445, 0.5186, 0.8468], ["O", 0.0476, 0.0332, 0.961], ["Ti", 0.1685, 0.4898, 0.6775], ["Ti", 0.2544, 0.0154, 0.7277], ["O", 0.919, 0.3456, 0.7052], ["Ti", 0.835, 0.3969, 0.6769], ["O", 0.3887, 0.356, 0.7529], ["Ti", 0.504, 0.0924, 0.7902], ["Ti", 0.2543, 0.7897, 0.6859], ["O", 0.1596, 0.9625, 0.7625], ["Ti", 0.2822, 0.4758, 0.8695], ["O", 0.5913, 0.0833, 0.862], ["O", 0.5152, 0.1282, 0.9127], ["N", 0.4691, 0.7543, 0.8086], ["O", 0.3359, 0.1788, 0.9582], ["Si", 0.8658, 0.6757, 0.8671], ["O", 0.5232, 0.9741, 0.9625], ["O", 0.8179, 0.0457, 0.8536], ["O", 0.4291, 0.8028, 0.7066], ["Ti", 0.9274, 0.7074, 0.714], ["Si", 0.8566, 0.8512, 0.6647], ["N", 0.1334, 0.2956, 0.656], ["Si", 0.142, 0.6624, 0.948], ["O", 0.8067, 0.9408, 0.7596], ["O", 0.1724, 0.8127, 0.96], ["N", 0.7138, 0.533, 0.8521], ["N", 0.1493, 0.7083, 0.782], ["O", 0.4963, 0.9217, 0.7633], ["Ti", 0.4208, 0.2353, 0.914], ["N", 0.4506, 0.1208, 0.7503], ["O", 0.7296, 0.8323, 0.8125], ["Ti", 0.7007, 0.2136, 0.9334], ["O", 0.8543, 0.7246, 0.6479], ["Ti", 0.204, 0.1613, 0.6705], ["O", 0.5733, 0.6442, 0.7043], ["N", 0.2337, 0.1618, 0.7112], ["N", 0.1981, 0.3234, 0.9578], ["O", 0.4902, 0.4954, 0.654], ["O", 0.0066, 0.8861, 0.8116], ["Ti", 0.3503, 0.7749, 0.7846], ["Si", 0.092, 0.1473, 0.8861], ["Ti", 0.9406, 0.9862, 0.8297], ["O", 0.8544, 0.6297, 0.9018], ["O", 0.5676, 0.7403, 0.7524], ["N", 0.2688, 0.625, 0.9583], ["O", 0.5222, 0.0173, 0.6514], ["Si", 0.6529, 0.9679, 0.9483], ["O", 0.9627, 0.1314, 0.8046], ["Si", 0.2609, 0.3113, 0.7298], ["O", 0.6839, 0.323, 0.9609], ["Ti", 0.7747, 0.4996, 0.9295], ["O", 0.2981, 0.6221, 0.7569], ["N", 0.6581, 0.1809, 0.7021], ["Ti", 0.9802, 0.2364, 0.7725], ["Ti", 0.6504, 0.8882, 0.7837], ["O", 0.6826, 0.8457, 0.9624], ["O", 0.3388, 0.9436, 0.8048], ["N", 0.9965, 0.017, 0.6541], ["Ti", 0.5269, 0.3192, 0.7422], ["O", 0.1906, 0.8243, 0.6532], ["N", 0.3199, 0.4512, 0.7048], ["Ti", 0.419, 0.653, 0.7249], ["O", 0.7087, 0.854, 0.6532], ["O", 0.9523, 0.1473, 0.7006], ["Si", 0.1828, 0.1667, 0.9471], ["O", 0.1253, 0.6537, 0.9126], ["Ti", 0.3287, 0.5026, 0.9418], ["Si", 0.5177, 0.0014, 0.8921], ["O", 0.8024, 0.691, 0.7473], ["N", 0.3838, 0.5031, 0.9023], ["O", 0.0855, 0.0705, 0.8551], ["N", 0.2882, 0.6368, 0.6572], ["N", 0.6458, 0.9891, 0.912], ["O", 0.7875, 0.1253, 0.9587], ["N", 0.8205, 0.1435, 0.6521], ["Ti", 0.5252, 0.1839, 0.6733], ["O", 0.5539, 0.239, 0.8127], ["O", 0.4349, 0.2858, 0.875], ["O", 0.0261, 0.4169, 0.7787]]}, "definitions": "The barrier for holes is the channel's valence edge less the insulator's, and that for electrons is the insulator's conduction edge less the channel's. By our own rule, the glass's valence edge passes over one filled level for every 20 anions, which in oxides usually puts it 0.2 to 0.7 eV under the highest, and with nitrogen can put it further. Its conduction edge passes over up to as many empty levels that are spread over fewer than ten atoms.", "run_times": ["r²SCAN and HSE06 on the channel's crystal (4 atoms): 11 s on 16 vCPUs (Intel Xeon).", "melt, quench and vibrations of the glass with PET-MAD, 6 runs (110 atoms): 1,357 to 1,511 s each on 4 vCPUs (Intel Xeon).", "r²SCAN relaxation of the glass in the DFT code, 6 runs (110 atoms): 198 to 431 s each on 16 vCPUs (AMD EPYC, Intel Xeon).", "levels of the glass in the DFT code, once with HSE06 and twice with dielectric-dependent PBE0, 6 runs (110 atoms): 346 to 658 s each on 16 vCPUs (AMD EPYC, Intel Xeon).", "melt and quench of the insulator on the channel with PET-MAD, 10 runs (294 atoms): 707 to 3,909 s each on 16 vCPUs (AMD EPYC, Intel Xeon).", "r²SCAN relaxation of the stack in the DFT code, 10 runs (384 atoms): 303 to 1,377 s each on 16 vCPUs (AMD EPYC, Intel Xeon)."]}